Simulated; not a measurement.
{"formula": "RuC4O4", "space_group": "Ibam", "property": "point defect", "of": {"defect": "F on O's site", "site_is_one_of": [["O", "8j", 0.0904, 0.4045, 0], ["O", "8j", 0.1923, 0.1998, 0]]}, "method": {"name": "r²SCAN+rVV10 supercell at one k-point, searched from several starting structures in PBEsol, corrected for its size, and set against HSE06's band edges", "program": "VASP 6.6.1, with our DFT code for the band edges and the permittivity, and pydefect 0.10.1 for the correction"}, "notes": ["Charges from +1 to −3 were calculated, in a supercell of 90 atoms whose images lie 11.6 Å apart. There, at one mean-value k-point, away from Γ, VASP relaxed 19 defect structures with PBEsol, and then, with r²SCAN+rVV10, the best at each charge that the defect held. A relaxation stops, often at its first step in the second functional, once it is predicted to gain under 4 meV more in the first or 8 meV in the second, and that gain is counted. One that runs out of steps may have up to 50 meV left. The size correction (after Kumagai and Oba) uses a static permittivity of 3.4 to 11.5 by axis.", "Only the nearest neighbours are listed, so longer bonds may be left out.", "The remaining notes are on the crystal's structure and ground state.", "The gap in r²SCAN+rVV10 is typically 20 to 30% too narrow, by our tests."], "caution": "Some of these results are doubtful; see the notes after them.", "structure": {"cell": {"a": 6.768, "b": 13.975, "c": 5.726}, "sites": [["Ru", "4c", 0, 0, 0], ["C", "8j", 0.1211, 0.1257, 0], ["C", "8j", 0.2578, 0.9403, 0], ["O", "8j", 0.0904, 0.4045, 0], ["O", "8j", 0.1923, 0.1998, 0]], "relaxed_in": "r²SCAN+rVV10", "starting_structure": "a calculated one from the Materials Project"}, "values": {"stable_charges": null, "transition_levels": null, "formation_energy_with_fermi_level_at_valence_band_top_eV": null, "formation_energy_with_fermi_level_in_mid_gap_eV": null}, "ground_state": {"method": "r²SCAN+rVV10", "program": "our DFT code", "energy_above_hull_meV_per_atom": 230, "magnetic_order": "none"}, "notes_on_the_results": {"notes": ["The band edges are HSE06's, by our DFT code, 3.1 eV apart. Aligned by the mean electrostatic potential, HSE06's valence-band top lies 0.13 eV below r²SCAN+rVV10's, and its conduction-band bottom 0.53 eV above r²SCAN+rVV10's, whose gap is 2.45 eV with the supercell's settings. Unless it is said below, a deep level stays put while those edges move, so its depth changes by that edge's shift.", "The defect's levels aren't settled, since at a charge of 0 a run didn't finish or didn't settle, and at a charge of −3 the whole cell rearranged. Started from the same rearrangement, the perfect supercell gains nothing that matters in PBEsol, so the rearrangement is the defect's own, and reaches too far for this cell.", "The study goes on without counting those runs of the defect, so none of the numbers below is settled. As the Fermi level rises through the gap, the defect's charge goes from +1 to 0, then −1, then −3. (+1/0) isn't settled: it comes out 0.35 eV above the valence-band top and 2.75 eV below the conduction-band bottom, but would move towards the trapped hole's level by as much as that one is too deep. The crossing (+1/−1) doesn't depend on that, and lies 0.94 eV above the valence-band top. (0/−1) lies 1.52 eV above the valence-band top and 1.59 eV below the conduction-band bottom: its hole traps itself on and around one Ru (one with 5 C and 2 Ru neighbours). That comes from the closed shell's own orbital, counted from the band edge, which avoids the self-interaction that spreads such a carrier. This level moves with that edge, so HSE06's shift is no part of its depth. In our tests a carrier that spreads this far over its neighbours came out 0.2 to 0.3 eV too deep in a cell of the usual size. (−1/−3) lies 2.43 eV above the valence-band top and 0.68 eV below the conduction-band bottom. It takes more than one electron at once, but there the charge −2 lies 0.07 eV higher, so near that a negative U isn't shown.", "At a charge of +1, it has 1 C at 1.31 Å, where O had 1 C at 1.14 Å, and lies 0.9 Å off the site, and one C atom has moved 1.2 Å away from the defect's site. At a charge of −1, it has 1 C at 1.38 Å, where O had 1 C at 1.14 Å, and lies 0.8 Å off the site, and one C atom has moved 1.2 Å away from the defect's site. At a charge of −3, it has 1 C at 1.43 Å, where O had 1 C at 1.14 Å, and lies 1.0 Å off the site, and one C atom has moved 1.3 Å away from the defect's site. At a charge of 0 the defect has the trapped hole. 34% of its orbital is on one Ru, with 26% on one O and 9% on one C nearby. The Ru's 5 bonds to C, of 1.93 to 2.13 Å, change by between −0.05 and +0.08 Å, and its 2 bonds to Ru, of 2.80 to 2.99 Å, shorten by 0.05 Å.", "Formation energy, not settled: 2.29 eV with the Fermi level in mid-gap (1.97 eV at the valence-band top and −0.62 eV at the conduction-band bottom), under the conditions of growth that favour the defect most, with chemical potentials, counted from the elements at 0 K, of −2.54 eV for F and −2.08 eV for O, in equilibrium with elemental C, solid CO₂ from the Materials Project and solid CF₄ from the Materials Project. Where the energy is below zero, the defect would form until it had moved the Fermi level. These energies put the crystal 230 meV per atom above its competing phases of other formulas, so it is taken as level with them, which narrows the chemical potentials' range or fixes them.", "At a charge of 0 the defect can capture an electron from the conduction-band bottom, which frees 1.59 eV. Its luminescence isn't settled, since its levels aren't, so these numbers are only for information. The atoms then move, by 2.7 amu^½ Å in mass-weighted distance, and give 0.61 eV to phonons, so the emission peaks at 0.98 eV. Of that relaxation, 0.24 eV is the correction for the cell's size, mostly for the ions' polarisation beyond it. The motion and its forces are only those within the cell. By the forces that set off that motion, the phonons' mean energy is 90 meV, and so the Huang–Rhys factor is 6.8. That makes the band 0.55 eV wide at half its height in the cold, and 0.57 eV at 300 K. The two states' parabolas cross 0.39 eV up, which is the classical barrier to capture without light. Any error in HSE06's gap passes into these energies.", "At a charge of 0 and −3 at least one starting structure didn't settle, or rearranged the whole cell, and is left out. It didn't settle on every site, so a lower one may have been missed.", "These further numbers aren't settled. Another state at a charge of −3 isn't counted, since the whole cell rearranged. If it is counted, then by r²SCAN+rVV10's own states, at +1, 0, −1, −2 and −3, without the trapped one, (−1/−3) lies 0.73 eV below the conduction-band bottom."], "on_the_method": {"known_error": "Twenty donors' levels were 0.15 eV from measured ones on average, but the seven deeper than 0.1 eV were 0.4 off and the worst 1.4; formation energies were 0.5 eV off for Schottky and Frenkel pairs, nearly all in halides, and a like calculation of neutral oxygen vacancies was 0.8 eV off."}}, "run_times": {"this_property": ["Our DFT code, r²SCAN single point, 2 runs (18 atoms): 6 s (32 k-points) and 21 s (147 k-points) on 4 vCPUs.", "Our DFT code, r²SCAN single point with band energies (18 atoms, 32 k-points, bands at 62 k-points): 7 s on 16 vCPUs (AMD EPYC).", "Our DFT code, r²SCAN single point with band energies (18 atoms, 32 k-points, bands at 15 k-points): 20 s on 4 vCPUs (Intel Xeon).", "Our DFT code, HSE06 single point with band energies (18 atoms, 32 k-points, bands at 1 k-point): 43 s on 16 vCPUs (AMD EPYC).", "Our DFT code, r²SCAN single point with band energies (18 atoms, 75 k-points, bands at 4 k-points): 10 s on 4 vCPUs (Intel Xeon 6975P-C).", "Our DFT code, r²SCAN DFPT Γ-point phonons, permittivity and Born charges with their ground state (18 atoms, 72 k-points, further k-points of its own for the field's response): 41 s on 16 vCPUs (AMD EPYC).", "pydefect, finite-size charge corrections, 53 runs: 2 to 4 s each on 4 vCPUs, summing to 2.4 min.", "Its runs, timed or not, include those on the perfect crystal, and any on an element, but not those behind its hull of competing phases."]}}